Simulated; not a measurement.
{"formula": "BiNbO4", "space_group": "I4_1/a", "property": "lattice thermal conductivity", "of": {"temperature_K": 300}, "method": {"name": "harmonic phonons by finite displacements in r²SCAN", "program": "Our DFT code for the forces and phonopy 4.13 for the interpolation, with our own scripts for the force constants and sums", "known_error": "In our tests of r²SCAN, 11 of 136 crystals with a measured structure had an imaginary mode, and in 7 crystals whose lowest mode was at 20i to 73i cm⁻¹, VASP's lay within 9 cm⁻¹ of it."}, "notes": ["Wavevectors q are in the reciprocal axes of the conventional cell.", "The vibrations are calculated without spin–orbit coupling, which can shift them with such heavy atoms.", "The remaining notes are on the crystal's structure and ground state.", "With spin–orbit coupling a gap in r²SCAN is usually too narrow, so it needn't be nearer the real one than the gap without."], "caution": "Some of these results are doubtful; see the notes after them.", "structure": {"origin_choice": 2, "cell": {"a": 5.322, "c": 11.342}, "sites": [["Bi", "4a", 0, 0.25, 0.125], ["Nb", "4b", 0, 0.25, 0.625], ["O", "16f", 0.1703, 0.0058, 0.7129]], "relaxed_in": "r²SCAN", "starting_structure": "a calculated one from the Open Quantum Materials Database"}, "values": {"conductivity_W_per_m_K": null}, "ground_state": {"method": "r²SCAN", "program": "our DFT code", "energy_above_hull_meV_per_atom": 25, "magnetic_order": "none"}, "notes_on_the_results": {"notes": ["No conductivity was calculated, since the Boltzmann equation needs every phonon to be real.", "There are imaginary modes at 2 of the 6 wavevectors that were calculated. The lowest calculated mode is 25i cm⁻¹ at q = (1/8, 3/8, 0). It has 35% of its kinetic energy on Nb, 35% on Bi and 31% on O. O moves furthest. So the crystal would distort at 0 K, unless zero-point motion prevents it. Heat can make such a structure stable, which harmonic phonons can't show.", "The remaining notes are on the crystal's structure and ground state.", "The crystal lies 25 meV per atom above another structure of this formula, a measured one (COD 1532718) in space group Pnna.", "Without spin–orbit coupling, a wide gap in r²SCAN of an oxide of Bi is typically within about 10% of the measured edge of absorption."]}, "run_times": {"this_property": ["Our DFT code, r²SCAN single point, 13 runs (12 atoms): from 10 s (128 k-points) to 32 s (108 k-points) on 4 vCPUs (AMD EPYC), summing to 5.1 min.", "Our DFT code, r²SCAN single point, 59 runs: from 11 s (24 atoms, 64 k-points) to 2.3 min (96 atoms, 15 k-points) on 16 vCPUs (AMD EPYC), summing to 31 min.", "Our DFT code, r²SCAN DFPT permittivity and Born charges with their ground state (12 atoms, 75 k-points, further k-points of its own for the field's response): 11 s on 16 vCPUs (AMD EPYC).", "phonopy, phonon spectrum and thermal properties from given force constants (12 atoms): 14 s on 4 vCPUs (Intel Xeon).", "phonopy, phonon density of states from given force constants (12 atoms): 7 s on 4 vCPUs (Intel Xeon).", "Together these used 8.7 vCPU-hours."]}}